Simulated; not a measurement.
{"formula": "La6Mg5Sb", "space_group": "Cmmm", "property": "plasma frequency and Fermi velocity", "method": {"name": "r²SCAN", "program": "The DFT code and BoltzTraP2 26.3.1", "known_error": "In our tests on 28 metals, its plasma frequencies missed the measured ones by 13% in the median and were mostly too high, most of all in the magnets Fe and FeSn, at 1.7 and 2.6 times the measured."}, "notes": ["BoltzTraP2 interpolated the bands from 261 irreducible k-points. The sums over the Fermi surface are at 300 K, without spin–orbit coupling. The plasma frequency is Drude's, unscreened. All electrons are taken to have one mean free path λ, which isn't calculated. Correlations that make electrons heavier are left out."], "values": {"plasma_frequency_eV": 1.99, "rms_fermi_velocity_1e5_m_per_s": 2.48, "resistivity_times_mean_free_path_1e-16_ohm_m2": 32.9, "lowest_plasma_frequency_eV": 1.81, "highest_plasma_frequency_eV": 2.18, "resistivity_times_mean_free_path_along_best_axis_1e-16_ohm_m2": 27.3, "resistivity_times_mean_free_path_along_worst_axis_1e-16_ohm_m2": 40.8}, "structure": {"cell": {"a": 5.64, "b": 17.021, "c": 7.806}, "sites": [["La", "4k", 0, 0, 0.2578], ["La", "8n", 0, 0.3362, 0.2462], ["Mg", "2b", 0.5, 0, 0], ["Mg", "4i", 0, 0.165, 0], ["Mg", "4j", 0, 0.1783, 0.5], ["Sb", "2c", 0.5, 0, 0.5]], "relaxed_in": "r²SCAN", "starting_structure": "a calculated one from the Alexandria database"}, "ground_state": {"method": "r²SCAN", "program": "dft", "energy_above_hull_meV_per_atom": 55, "magnetic_order": "none"}, "notes_on_the_results": {"notes": ["The plasma frequency is 2.18 eV along a, 1.96 along b and 1.81 along c, with a root mean square of 1.99. On their own k-mesh, these sums have 0.77 states per eV and atom at the Fermi level.", "The resistivity times λ is 27.3 × 10⁻¹⁶ Ω m² along a, 33.2 along b and 40.8 along c, with a harmonic mean of 32.9."]}, "run_times": {"this_property": ["r²SCAN single point with band energies, 5 runs (12 atoms, 144 k-points): from 14 s (bands at 45 k-points) to 29 s (bands at 320 k-points) on 16 vCPUs (AMD EPYC), summing to 1.9 min.", "BoltzTraP2, band interpolation and Boltzmann transport, 3 runs (12 atoms): from 2 s (8 bands, 45 irreducible k-points) to 3 s (8 bands, 261 irreducible k-points) on 4 vCPUs (AMD EPYC), summing to 8 s.", "Together these used 31 vCPU-minutes."]}}